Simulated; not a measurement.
{"formula": "Nb13Rh3", "space_group": "Amm2", "property": "plasma frequency and Fermi velocity", "method": {"name": "r²SCAN", "program": "The DFT code and BoltzTraP2 26.3.1", "known_error": "In our tests on 28 metals, its plasma frequencies missed the measured ones by 13% in the median and were mostly too high, most of all in the magnets Fe and FeSn, at 1.7 and 2.6 times the measured."}, "notes": ["BoltzTraP2 interpolated the bands from 2223 irreducible k-points. The sums over the Fermi surface are at 300 K, without spin–orbit coupling. The plasma frequency is Drude's, unscreened. All electrons are taken to have one mean free path λ, which isn't calculated. Correlations that make electrons heavier are left out."], "values": {"plasma_frequency_eV": 4.34, "rms_fermi_velocity_1e5_m_per_s": 4.02, "resistivity_times_mean_free_path_1e-16_ohm_m2": 11.7, "lowest_plasma_frequency_eV": 4.13, "highest_plasma_frequency_eV": 4.62, "resistivity_times_mean_free_path_along_best_axis_1e-16_ohm_m2": 11.2, "resistivity_times_mean_free_path_along_worst_axis_1e-16_ohm_m2": 12.4}, "structure": {"cell": {"a": 6.545, "b": 9.204, "c": 9.118}, "sites": [["Nb", "2a", 0, 0, 0], ["Nb", "2a", 0, 0, 0.493], ["Nb", "2b", 0.5, 0, 0.4971], ["Nb", "4c", 0.251, 0, 0.7456], ["Nb", "4d", 0, 0.2495, 0.7463], ["Nb", "4e", 0.5, 0.2397, 0.2433], ["Nb", "8f", 0.2514, 0.2468, 0.997], ["Rh", "2b", 0.5, 0, 0.9801], ["Rh", "4c", 0.2461, 0, 0.2525]], "relaxed_in": "r²SCAN", "starting_structure": "a calculated one from the Alexandria database"}, "ground_state": {"method": "r²SCAN", "program": "dft", "energy_above_hull_meV_per_atom": 43, "magnetic_order": "none"}, "notes_on_the_results": {"notes": ["The plasma frequency is 4.62 eV along b, 4.24 along a and 4.13 along c, with a root mean square of 4.34. On their own k-mesh, these sums have 0.76 states per eV and atom at the Fermi level.", "The resistivity times λ is 11.2 × 10⁻¹⁶ Ω m² along b, 11.7 along c and 12.4 along a, with a harmonic mean of 11.7."]}, "run_times": {"this_property": ["r²SCAN single point with band energies, 12 runs (16 atoms, 180 k-points): from 18 s (bands at 54 k-points) to 86 s (bands at 741 k-points) on 16 vCPUs, summing to 11 min.", "BoltzTraP2, band interpolation and Boltzmann transport, 5 runs (16 atoms): from 5 s (13 bands, 54 irreducible k-points) to 36 s (14 bands, 2,223 irreducible k-points) on 4 vCPUs (AMD EPYC), summing to 60 s.", "Together these used 3.1 vCPU-hours."]}}